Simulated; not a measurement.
{"formula": "HfAu2", "space_group": "I4/mmm", "property": "surface energy and work function", "of": {"face": "(1 0 1)", "termination": "Au, with Hf at 1.09 Å beneath it as cut"}, "method": {"name": "r²SCAN on a slab", "program": "dft", "known_error": "In our r²SCAN tests, work functions were 0.2 eV too low on average and up to 0.7 (37 faces of 16 crystals), and five elements' mean surface energies within 21% of measurement; compounds' are untested."}, "notes": ["The surface stress is rough: in our test on one face of a metal, it went from 0.8 to 1.9 N/m with the mesh and the thickness.", "The slab is bare and stoichiometric. A learned potential (PET-OMat) chose its cut and starting positions, from which r²SCAN relaxed it. A reconstruction may have been missed, and no other thickness was tried.", "The values leave out spin–orbit coupling."], "caution": "Some of these results are doubtful; see the notes after them.", "structure": {"cell": {"a": 3.553, "c": 8.723}, "sites": [["Hf", "2a", 0, 0, 0], ["Au", "4e", 0, 0, 0.3325]], "relaxed_in": "r²SCAN", "starting_structure": "a calculated one from the Materials Project", "slab": {"atoms": 12, "thickness_A": 13.2, "surface_cell": {"a": 3.55, "b": 5.03, "gamma": 110.7}}}, "values": {"surface_energy_J_per_m2": 1.81, "work_function_eV": 4.93, "tensile_surface_stress_averaged_over_directions_N_per_m": 1.7, "outer_atoms_move_out_from_slab_middle_A": {"Au": -0.02}}, "ground_state": {"method": "r²SCAN", "program": "dft", "energy_above_hull_meV_per_atom": 0, "magnetic_order": "ferromagnetic", "kind_of_order_is_decided_in_this_method": false}, "notes_on_the_results": {"notes": ["The slab loses the crystal's weak moments, of up to 0.09 μB, so its energy is counted from the crystal without them. A run can lose moments even where they would lower its energy, so a slab with moments may be lower.", "The cut breaks 23.9 Hf–Au (2.91 Å), 17.9 Au–Au (2.90 to 2.92 Å) and 6.0 Hf–Hf (3.55 Å) bonds per nm², for the two new faces together.", "The remaining notes are on the crystal's structure and ground state.", "The magnetic order is undecided, since the lowest states are too close to rank with confidence. DFT often gives a metal weak moments that the real one lacks, so this one's may not be real."]}, "run_times": {"this_property": ["The learned potential PET-OMat, first guess at the structure, which DFT may not use (3 atoms): 9 s on 4 vCPUs (AMD EPYC).", "The learned potential PET-OMat, screening and relaxations of candidate slabs, 3 runs (at most 96 atoms): from 18 s (1 face) to 54 s (12 faces) on 16 vCPUs (AMD EPYC), summing to 96 s.", "r²SCAN relaxation in a fixed cell, 6 runs (spin-polarised, cell with vacuum): from 23 s (12 atoms, 121 k-points, 4 steps) to 56 s (12 atoms, 121 k-points, 5 steps) on 16 vCPUs (AMD EPYC), summing to 3.9 min.", "r²SCAN single point, 2 runs (cell with vacuum): 19 s (15 atoms, 121 k-points) and 19 s (12 atoms, 256 k-points) on 16 vCPUs (AMD EPYC).", "r²SCAN single point, 7 runs: from 29 s (3 atoms, 3,146 k-points) to 90 s (3 atoms, 5,120 k-points, spin-polarised) on 4 vCPUs (AMD EPYC), summing to 5.7 min.", "Together these used 2.0 vCPU-hours.", "These runs were for 3 cuts of its faces together."]}}